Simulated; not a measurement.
{"formula": "Cr", "space_group": "Im-3m", "property": "the elastic constants, and the bulk, shear and Young's moduli", "method": {"name": "small strains, starting from the crystal as relaxed in vdW-DF-cx", "program": "VASP 6.6.1", "run_in": "vdW-DF-cx", "as_run": ["VASP strained the relaxed crystal, in vdW-DF-cx."], "in_general": "The cell is strained slightly along each independent direction, its atoms are relaxed, and the elastic constants are read from the stresses, in the ground state's own method and magnetic order. The moduli are Hill's means for a dense polycrystal at 0 K. They say how a perfect crystal gives at first, and nothing of when it yields or breaks. Our DFT code, VASP or ABINIT gives the forces and stresses, and our own scripts fit the constants to them. Outside our DFT code they also relax the atoms, and they correct VASP's stress for its cutoff."}, "notes": ["VASP strained the relaxed crystal, in vdW-DF-cx."], "structure": {"cell": {"a": 2.826}, "sites": [["Cr", "2a", 0, 0, 0]], "relaxed_in": "vdW-DF-cx", "starting_structure": "a measured one from the Crystallography Open Database"}, "values": {"bulk_modulus_in_GPa": 226, "shear_modulus_in_GPa": 134, "Young's_modulus_in_GPa": 335}, "notes_on_the_results": {"notes": ["Elastic constants in GPa (atoms relaxed under strains of about 2%): C₁₁ = 491, C₁₂ = 93.6, C₄₄ = 102.", "A polycrystal, by Hill's mean: bulk modulus 226 GPa, shear modulus 134 GPa, Young's modulus 335 GPa, Poisson's ratio 0.25."]}, "run_times": {"this_calculation": ["The learned potential PET-OMat, finite-difference Hessian to precondition DFT's relaxation, 4 runs (2 atoms): 1 s each on 4 vCPUs (AMD EPYC), summing to 4 s.", "VASP, vdW-DF-cx relaxation in a fixed cell for the elastic constants, 4 runs (2 atoms, 29×29×29 k-mesh, spin-polarised, 1 step): 1.8 to 14 min each on 16 vCPUs (AMD EPYC), summing to 40 min.", "Together these used 11 vCPU-hours."]}}